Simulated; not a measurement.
{"formula": "BaCdSbH", "space_group": "P4/nmm", "property": "relaxed structure and formation energy", "method": {"name": "r²SCAN+rVV10", "program": "dft"}, "notes": ["A learned potential took the relaxation's first steps, and DFT finished it. No distortion of lower symmetry was looked for, except any that an order of spins or orbitals brings, so the crystal may be unstable against one.", "The hull is built from a list of measured and predicted phases of these elements, in the same method. Most of those were relaxed by a learned potential and then loosely by DFT, which in a few left the potential's cell as it was.", "The formation energy leaves out zero-point energy, which matters with so much hydrogen.", "The formation energy is relative to bcc Ba, hcp Cd, rhombohedral Sb and H₂ molecules.", "With spin–orbit coupling a gap in r²SCAN+rVV10 is usually too narrow, so it needn't be nearer the real one than the gap without."], "caution": "Some of these results are doubtful; see the notes after them.", "structure": {"origin_choice": 2, "cell": {"a": 4.66, "c": 9.205}, "sites": [["Ba", "2c", 0.25, 0.25, 0.3601], ["Cd", "2a", 0.75, 0.25, 0], ["Sb", "2c", 0.25, 0.25, 0.8052], ["H", "2b", 0.75, 0.25, 0.5]], "relaxed_in": "r²SCAN+rVV10", "before_relaxation": {"source": "a calculated one, made by putting other elements into a structure from the Materials Project or the Crystallography Open Database and relaxing it with the learned potential PET-OMat", "space_group": "P4/nmm", "origin_choice": 2, "cell": {"a": 4.75, "c": 9.089}, "sites": [["Ba", "2c", 0.25, 0.25, 0.3583], ["Cd", "2a", 0.75, 0.25, 0], ["Sb", "2c", 0.25, 0.25, 0.8002], ["H", "2b", 0.75, 0.25, 0.5]]}}, "values": {"formation_energy_eV_per_atom": -0.727, "energy_above_hull_meV_per_atom": 45, "cohesive_energy_eV_per_atom": 2.9, "band_gap_eV": 0.1, "gap_is_direct": true, "least_direct_gap_eV": 0.1, "density_g_per_cm3": 6.19, "volume_Å3_per_atom": 24.99, "magnetic_order": "none", "formation_energy_with_spin_orbit_eV_per_atom": -0.728, "band_gap_with_spin_orbit_eV": 0.0, "states_at_fermi_level_with_spin_orbit_per_eV_per_atom": 0.004, "dimensions_of_bonding": 3, "is_polar": false, "nearest_neighbours_Å": {"Ba–H": 2.66, "Cd–Sb": 2.94}, "neighbours": {"Ba": "4 H at 2.66 Å and 4 Sb at 3.63 Å [1 more Sb at 4.10 Å]", "Cd": "4 Sb at 2.94 Å and 4 Cd at 3.30 Å", "Sb": "4 Cd at 2.94 Å and 4 Ba at 3.63 Å [1 more Ba at 4.10 Å]", "H": "4 Ba at 2.66 Å [HBa₄ tetrahedron, angles 104 to 122°]"}, "lowest_mixture_of_other_formulas": [{"formula": "Ba5Cd2Sb5H", "space_group": "Cmcm", "share_of_atoms": 0.595, "formation_energy_eV_per_atom": -1.046, "structure_is_by_analogy": true}, {"formula": "H2", "space_group": "I4/mmm", "share_of_atoms": 0.204, "formation_energy_eV_per_atom": -0.004, "structure_is_from": "the Materials Project"}, {"formula": "BaCd13", "space_group": "Fm-3c", "share_of_atoms": 0.148, "formation_energy_eV_per_atom": -0.184, "structure_is_by_analogy": true}, {"formula": "BaCd2Sb2", "space_group": "P-3m1", "share_of_atoms": 0.053, "formation_energy_eV_per_atom": -0.682, "structure_is_from": "the Materials Project"}], "energy_above_that_mixture_meV_per_atom": -41}, "notes_on_the_results": {"notes": ["The values with spin–orbit coupling rest on a further run, with no atom moved. All the others leave it out. The states at the Fermi level that it has with the coupling are averaged over about 0.1 eV, and the mesh of k-points doesn't resolve so few.", "With a gap as narrow as this crystal's, r²SCAN+rVV10 can put the wrong valley lowest, as it does in Ge.", "Through its 4 H, Ba shares edges with 4 Ba, and corners with 4 Ba (Ba–H–Ba 122°). That count leaves out Cd and Sb.", "The crystal lies 45 meV per atom above another structure of this formula, one from our own calculations in space group P3m1. That structure has a formation energy of −0.773 eV per atom and 25.5 Å³ per atom, and is listed with 4 atoms in its primitive cell. On its own mesh of k-points, that structure's gap is 1.4 eV in r²SCAN+rVV10.", "The relaxed crystal is itself among the listed phases, one built by analogy with a form of BaCdSbF.", "No moments survive from a start with parallel spins.", "The band gap is direct, at Z.", "With spin–orbit coupling any gap is at most 0.01 eV.", "In r²SCAN+rVV10, a gap as narrow as this crystal's is often half the real one, or less."], "on_the_method": {"known_error": "On compounds with a large volume per atom in our tests, it missed measured formation enthalpies by 0.06 eV per atom and volumes by 1.7% on average. Its competing phases and elements may have used any of our builds. Put on one zero, their energies agreed within 0.13 meV per atom in nine of ten, but about one magnetic run in fifty ended in another state."}}, "run_times": {"relaxation_and_ground_state": ["r²SCAN+rVV10 single point, 6 runs (8 atoms): from 5 s (64 k-points, light settings) to 18 s (192 k-points) on 4 vCPUs (Intel Xeon), summing to 57 s.", "r²SCAN+rVV10 relaxation (8 atoms, 100 k-points, 6 steps): 11 s on 4 vCPUs (Intel Xeon 6975P-C).", "r²SCAN+rVV10 single point with band energies, 3 runs (8 atoms, 128 k-points): from 7 s to 15 s (both of those: bands at 3 k-points) on 4 vCPUs, summing to 36 s.", "r²SCAN+rVV10+SOC single point with band energies (8 atoms, 64 k-points, bands at 11 k-points): 13 s on 4 vCPUs (AMD EPYC 9R45).", "r²SCAN+rVV10+SOC single point with density of states (8 atoms, 128 k-points, 1,024-point k-mesh for the density of states): 71 s on 16 vCPUs (AMD EPYC).", "Together these used 27 vCPU-minutes."]}}